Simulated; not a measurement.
{"formula": "Cu3Au", "space_group": "Pm-3m", "property": "relaxed structure and ground state", "method": {"name": "optB86b-vdW", "program": "VASP 6.6.1", "in_general": "The crystal is relaxed with density functional theory in VASP, a plane-wave PAW code, using optB86b-vdW, a nonlocal van der Waals functional, with spin. DFT starts from a learned potential's guess (PET-MAD or PET-OMat) where that lies near the starting structure, and from the starting structure too where the guess goes far. A few collinear magnetic orders are tried wherever a moment survives, and the relaxation keeps the starting symmetry unless such an order lowers it. All this is at 0 K, for perfectly ordered crystals, without zero-point energy, spin–orbit coupling or a Hubbard U. VASP gives the energies, forces and stresses, and our own optimiser moves the atoms and the cell, with the stress corrected for the finite cutoff.", "caveats": ["It also exists as a random alloy. This is the ordered form, which has the same cubic axes."]}, "structure": {"cell": {"a": 3.751}, "sites": [["Cu", "3c", 0, 0.5, 0.5], ["Au", "1a", 0, 0, 0]], "relaxed_in": "optB86b-vdW", "starting_structure": "a measured one from the Crystallography Open Database", "before_relaxation": {"space_group": "Pm-3m", "cell": {"a": 3.74}, "sites": [["Cu", "3c", 0, 0.5, 0.5], ["Au", "1a", 0, 0, 0]]}}, "values": {"volume_Å3_per_atom": 13.19, "density_g_per_cm3": 12.2, "formation_energy_eV_per_atom": -0.044, "band_gap_eV": 0.0, "magnetic_order": "none"}, "measured": ["Measured at an unlisted temperature: a = 3.740 Å (Crystal Structures, page 89, 1973; COD 9013496). The relaxed volume is 0.9% larger."], "notes_on_the_results": {"notes": ["Relaxed Cu₃Au: space group Pm-3m, 4 atoms in the primitive cell, 13.19 Å³ per atom, 12.20 g/cm³", "Neighbours: Cu has 8 Cu at 2.65 Å and 4 Au at 2.65 Å [cuboctahedron]. Au has 12 Cu at 2.65 Å [cuboctahedron]. The shortest Au–Au distance is 3.75 Å.", "Formation energy: −0.044 eV per atom, from fcc Cu (space group Fm-3m) and fcc Au (space group Fm-3m).", "Magnetism: no moments. No lower state came from starting with parallel spins.", "Band gap (optB86b-vdW): none, so it is a metal. The density of states at the Fermi level, averaged over about 0.1 eV, is 0.27 per eV per atom."]}, "run_times": {"this_calculation": ["VASP, optB86b-vdW single point, 3 runs (4 atoms, light settings): from 18 s (5×5×5 k-mesh, spin-polarised) to 30 s (500 k-points, spin-polarised) on 16 vCPUs, summing to 66 s.", "The learned potential PET-OMat, finite-difference Hessian to precondition DFT's relaxation, 2 runs (4 atoms): 9 to 11 s each on 4 vCPUs (AMD EPYC).", "VASP, optB86b-vdW relaxation, 2 runs (4 atoms, 3 steps): 46 s (500 k-points) and 1.8 min (2,048 k-points) on 16 vCPUs.", "VASP, optB86b-vdW single point with band energies (4 atoms, 864 k-points, bands at 85 k-points): 32 s on 16 vCPUs (AMD EPYC).", "Together these used 68 vCPU-minutes."]}}